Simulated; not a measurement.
{"formula": "CuMn2F9", "space_group": "P-3m1", "property": "relaxed structure and formation energy", "method": {"name": "r²SCAN+U (U = 1.7 eV on Mn)", "program": "dft", "known_error": "On oxides and halides with a U in our tests, it missed measured formation enthalpies by 0.03 eV per atom and volumes by 1% on average. Its competing phases and elements may have used any of our builds. Put on one zero, their energies agreed within 0.13 meV per atom in nine of ten, but about one magnetic run in fifty ended in another state."}, "notes": ["The hull is built from a list of measured and predicted phases of these elements, in the same method. Most of those were relaxed by a learned potential and then loosely by DFT, which in a few left the potential's cell as it was.", "The energies of the metals with a U, and of O₂, F₂ and Cl₂, each have a shift that is fitted to measured formation enthalpies.", "In our tests on fluorides of Cr and Co, the method favoured the metal's higher valence by about 0.2 eV per metal atom, which bears on the energy above the hull.", "The states at the Fermi level are averaged over about 0.1 eV.", "A label such as F1 counts that element's sites, in the structure's order.", "The formation energy is relative to fcc Cu, Mn's fitted energy and F₂'s fitted energy.", "Our list of phases has no other structure of this formula, so none was compared.", "r²SCAN+U can choose the wrong magnetic order, or give one to a crystal that really has none."], "caution": "Some of these results are doubtful; see the notes after them.", "structure": {"cell": {"a": 5.357, "c": 6.574}, "sites": [["Cu", "1a", 0, 0, 0], ["Mn", "2d", "1/3", "2/3", 0.3303], ["F", "3f", 0.5, 0, 0.5], ["F", "6i", 0.1693, 0.8307, 0.1725]], "relaxed_in": "r²SCAN+U (U = 1.7 eV on Mn)", "before_relaxation": {"source": "a calculated one, made by putting other elements into a structure from the Materials Project or the Crystallography Open Database and relaxing it with the learned potential PET-OMat", "space_group": "P-3m1", "cell": {"a": 5.45, "c": 6.688}, "sites": [["Cu", "1a", 0, 0, 0], ["Mn", "2d", "1/3", "2/3", 0.3301], ["F", "3f", 0.5, 0, 0.5], ["F", "6i", 0.169, 0.831, 0.1711]]}}, "values": {"formation_energy_eV_per_atom": -2.408, "energy_above_hull_meV_per_atom": 33, "band_gap_eV": 0.0, "states_at_fermi_level_per_eV_per_atom": 0.13, "unenhanced_sommerfeld_coefficient_mJ_per_K2_per_mol_of_atoms": 0.31, "density_g_per_cm3": 3.5, "volume_Å3_per_atom": 13.61, "magnetic_order": "ferrimagnetic", "kind_of_order_is_decided_in_this_method": true, "net_moment_μB_per_formula_unit": 6.0, "dimensions_of_bonding": 3, "is_polar": false, "nearest_neighbours_Å": {"Mn–F": 1.84, "Cu–F": 1.94}, "neighbours": {"Cu": "6 F at 1.94 Å [CuF₆ octahedron]", "Mn": "6 F (3 at 1.84 and 3 at 1.91 Å) [MnF₆ octahedron]", "F1": "2 Mn at 1.91 Å (180° apart)", "F2": "1 Mn at 1.84 Å and 1 Cu at 1.94 Å (Mn–F–Cu 178°)"}, "shortest_distances_of_other_pairs_Å": {"Cu–Mn": 3.78, "Mn–Mn": 3.81}, "lowest_mixture_of_other_formulas": [{"formula": "CuMnF6", "space_group": "R-3", "share_of_atoms": 0.667, "formation_energy_eV_per_atom": -2.273, "structure_is_from": "OQMD"}, {"formula": "MnF3", "space_group": "C2/c", "share_of_atoms": 0.333, "formation_energy_eV_per_atom": -2.774, "structure_is_from": "the Materials Project"}], "energy_above_that_mixture_meV_per_atom": 33}, "notes_on_the_results": {"notes": ["A learned potential took the relaxation's first steps, and DFT finished it. Its relaxation looked for no distortion of lower symmetry, except any that an order of spins or orbitals brings. A separate calculation of its harmonic phonons, in the same method, gave an imaginary mode. That may mean that the crystal would distort at 0 K, but in a metal or a magnet it can also be only an error of that calculation. These values are for the structure as given.", "Through its 6 F, Cu shares corners with 6 Mn. Through its 6 F, Mn shares corners with 3 Cu and 3 Mn (Mn–F–Mn 180°).", "The gap depends on the magnetic order: on the k-points of the final runs in r²SCAN+U, an order with opposed spins at +15.5 meV per Cu or Mn atom has a gap of about 0.3 eV, where the given order has none.", "Occupations of the d shells' natural orbitals, out of 1 for each spin, with U = 1.7 eV on Mn: Mn, majority 0.99 × 3, 0.58 × 2 and minority 0.19 × 2, 0.09 × 3.", "The electrons with a U may settle in several states, and this is the lowest that a search found in this cell.", "It has no gap, as the valence and conduction bands overlap, by at least 0.69 eV.", "The crystal comes out as a metal with its U, which suits insulators: a U favours moments, and an order of charges or orbitals that would open a gap can be missed."]}, "run_times": {"relaxation_and_ground_state": ["r²SCAN+U single point, 2 runs (72 k-points, spin-polarised): 44 s (24 atoms, light settings) and 1.7 min (12 atoms) on 4 vCPUs (AMD EPYC).", "r²SCAN+U single point, 3 runs (spin-polarised, light settings): from 20 s to 89 s (both of those: 24 atoms, 72 k-points) on 16 vCPUs (AMD EPYC), summing to 2.8 min.", "r²SCAN+U search for the lowest filling of the orbitals, 2 runs (12 atoms, 18 k-points, spin-polarised, light settings): 8 s to 1.9 min each on 4 vCPUs (AMD EPYC).", "r²SCAN+U single point, 17 runs (spin-polarised): from 6 s (12 atoms, 36 k-points, light settings) to 29 s (12 atoms, 72 k-points) on 4 vCPUs (AMD EPYC), summing to 4.6 min.", "r²SCAN+U single point, 4 runs (spin-polarised): from 10 s (12 atoms, 486 k-points) to 15 s (24 atoms, 144 k-points) on 16 vCPUs (AMD EPYC), summing to 52 s.", "r²SCAN+U relaxation, 3 runs (spin-polarised): from 11 s (12 atoms, 288 k-points, 5 steps) to 68 s (24 atoms, 120 k-points, 15 steps) on 16 vCPUs (AMD EPYC), summing to 1.8 min.", "r²SCAN+U relaxation (24 atoms, 135 k-points, spin-polarised, 10 steps): 3.6 min on 16 vCPUs (AMD EPYC).", "r²SCAN+U single point with band energies, 4 runs (12 atoms, 486 k-points, spin-polarised): from 10 s (bands at 30 k-points) to 34 s (bands at 568 k-points) on 16 vCPUs (AMD EPYC), summing to 70 s.", "Together these used 3.3 vCPU-hours."]}}